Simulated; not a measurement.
{"material": "amorphous Si₈₆N₁₄ at 2.564 g/cm³", "nominal_atomic_percent": {"N": 14.0, "Si": 86.0}, "how_its_cells_were_made": "Learned potentials (NEPs) cooled 6 melts of about 100 atoms (starting temperature 2700 to 3100 K) at 4.7 to 78 K/ps, at the stated density. Of several coolings of each, the amorphous one of lowest energy was annealed by the learned potential PET-MAD. The amorphous ones were 6 from NEP89. VASP, in r²SCAN+rVV10 without spin, then relaxed each glass's atoms at 0 K. Springs hindered gas molecules from forming while it was hot. The density is an input. So fast a quench leaves far more dangling bonds than a real film has, and the composition may really crystallise or unmix.", "cells": 6, "density": {"method": "It's an input.", "g_per_cm3": 2.56}, "pressure": {"method": "The static pressure at that density, in r²SCAN+rVV10 by our DFT code.", "known_error": "It was within 1.5 GPa of VASP's in 19 films. It depends on the quench, and isn't a prediction of a deposited film's stress.", "gpa": 2.9}, "thermal_conductivity": {"method": "Calculated by the harmonic theory of Allen and Feldman, in r²SCAN+rVV10 without spin, by our plane-wave PAW DFT code. That relaxed each cell's atoms again at its volume, to 0.003 eV/Å, and found its force constants by perturbation theory, at 500 eV and the k-point (¼, ¼, ¼). They were interpolated to 4×4×4 wavevectors. The long-ranged forces of the Born charges are left out in every cell, where the filled and empty levels at that k-point, which may be a defect's, lie within 0.5 eV, and the levels there are smeared by 0.05 eV. A mode's diffusivity sums its couplings to the others by the heat flux, and we gave that sum's delta function a Gaussian's standard deviation of 1.2 meV, which is four spacings of the lower half of the modes. The modes have Bose–Einstein statistics, and the structure is frozen at every temperature. Anharmonicity, the long free paths of sound waves, any electrons' heat and a film's interfaces are left out.", "known_error": "It failed its check, and can read far too low. For 17 films of silicon nitride, silicon and carbon at room temperature, it gave a median 0.7 of the measured value, and 0.4 to 1.0 for eight in ten. It told them apart no better than one constant does. Hydrogenated silicon came out at a third of the measured value, and a bulk diamond-like carbon at under a tenth. Three carbon films read 0.8 to 1.5 at room temperature, and 0.4 to 0.9 at 100 K.", "numerical_tests": "In tests on ten networks' cells, more k-points moved the value at 300 K by 1% or less, and the Born charges' forces by up to 3%. Twice the atoms raised silicon's by 11%. VASP's force constants, with our own sum, agreed within about 1% in one cell.", "cautions": ["Some of these results are doubtful; see the notes after them."], "at_300_k_w_per_m_k": 0.797, "its_standard_error_over_the_cells": 0.02, "by_cell_at_300_k_w_per_m_k": {"1": 0.812, "2": 0.805, "3": 0.754, "4": 0.812, "5": 0.855, "6": 0.745}, "thermal_diffusivity_at_300_k_mm2_per_s": 0.433, "by_temperature_w_per_m_k": {"100 K": 0.454, "150 K": 0.612, "200 K": 0.705, "250 K": 0.762, "300 K": 0.797, "400 K": 0.837, "500 K": 0.857, "600 K": 0.869}, "notes_on_the_results": {"cautions": ["In cells 2, 4 and 5, halving or doubling the Gaussian changes the value at 300 K by 10 to 12%.", "In every cell, halving or doubling the Gaussian changes the value at 100 K by 12 to 20%."]}}, "minimum_thermal_conductivity": {"method": "Cahill and Pohl's formula, for comparison, with the speeds of sound from Voigt's averages of VASP's r²SCAN+rVV10 elastic constants. For those a learned potential proposed how the ions follow a strain.", "known_error": "For 17 films, the value at 300 K was a median 0.75 of the measured one, and 0.55 to 1.5 for eight in ten. It told them apart no better than one constant does.", "longitudinal_and_transverse_speeds_km_per_s": [8.22, 4.63], "at_300_k_w_per_m_k": 1.2, "at_high_temperature_w_per_m_k": 1.5}, "thermodynamics": {"method": "Our harmonic sums over the same r²SCAN+rVV10 modes of our DFT code, at constant volume.", "known_error": "They weren't checked against measurements. They leave out anharmonicity, expansion, the glass transition and the configurational entropy.", "heat_capacity_j_per_g_k": {"100 K": 0.271, "150 K": 0.434, "200 K": 0.561, "250 K": 0.652, "300 K": 0.718, "400 K": 0.802, "500 K": 0.85, "600 K": 0.879}, "vibrational_entropy_at_300_k_j_per_k_and_mole_of_atoms": 18.2, "zero_point_energy_mev_per_atom": 70.1}, "vibrations": {"method": "Our sums over the same harmonic r²SCAN+rVV10 modes and Allen–Feldman diffusivities of our DFT code, with the cells pooled. A participation ratio is 1 where all atoms share a mode's energy equally.", "known_error": "They weren't checked against measurements. In four cells of various glasses, VASP's wavenumbers agreed within about 5 cm⁻¹ (root mean square). So small a cell describes the lowest band poorly, and overstates a localised mode's participation ratio.", "columns": ["per cent of the modes", "their mean diffusivity in mm²/s", "per cent of the conductivity at 300 K", "their mean participation ratio at Γ"], "by_wavenumber_per_cm": {"0 to 100": [3.6, 1.55, 17.0, 0.44], "100 to 200": [22.8, 0.582, 39.1, 0.52], "200 to 300": [13.1, 0.578, 20.6, 0.5], "300 to 400": [16.5, 0.36, 14.5, 0.47], "400 to 500": [21.5, 0.16, 7.3, 0.37], "500 to 600": [11.9, 0.059, 1.3, 0.19], "600 to 700": [1.4, 0.011, 0.0, 0.07], "700 to 800": [2.2, 0.014, 0.0, 0.04], "800 to 900": [3.9, 0.016, 0.1, 0.05], "900 to 1000": [2.7, 0.011, 0.0, 0.04], "1000 to 1100": [0.3, 0.001, 0.0, 0.03]}}, "run_times": ["r²SCAN+rVV10 relaxation, perturbation theory and Allen–Feldman sums in our DFT code, 6 runs (100 atoms): 552 to 687 s each on 16 vCPUs (AMD EPYC)."]}